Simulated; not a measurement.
{"material": "amorphous Ge₁₈Te₄₇S₃₅", "family": "selector and phase-change alloys", "design": {"base": "Te", "second": "Ge", "second_percent": 18, "third": "S", "third_percent": 35, "fourth": null, "fourth_percent": 0}, "nominal_atomic_percent": {"Ge": 18.0, "S": 35.0, "Te": 47.0}, "method": "One cell of this glass, which learned potentials quenched from the melt and DFT then relaxed. One cell's values scatter about the glass's. The melts were cooled under a load, which was chosen to bring six trial glasses near their measured densities. So fast a quench leaves more disorder than a real glass has, and the composition may really crystallise or unmix. VASP then calculated the cells in r²SCAN+rVV10 at one k-point, without spin. A cell counts as relaxed if no force is over 0.15 eV/Å. A learned potential proposes how the ions follow a strain or a field, and directions in which it slides are pinned. That can leave one cell's modulus a fifth too high. The moduli are Voigt's averages, an upper bound. Neighbours are counted within 0.4 Å of the sum of their covalent radii but not across four-membered rings, and their means are over the atoms. The mean bond length averages each kind of bond's median. The formation energy is from the elements' crystals and molecules, whose runs had their own cutoff and k-meshes, with no correction. The electrons' responses are plain r²SCAN's. The spectrum is of independent electrons on a finer mesh, with the empty bands raised by HSE06's shift. Tauc's line is fitted where α is 100,000 to 400,000 per cm. The index is at 1550 nm, from that spectrum alone. The index leaves out the defects' absorption, below the Tauc gap or under 0.25 eV in r²SCAN. A nearly gapless cell's index can be a fifth from the others'.", "check_against_measurements": {"summary": "Against measurements on chalcogenide films and glasses, this method's mean error, and its root-mean-square error in a change, were: density 3% low and 4% (32 cases, and 1 with no value); Young's modulus 14% low and 20% (32 cases); index 7% high and 11% (18 cases); dielectric constant κ 4% high and 24% (8 cases, and 2 with no value); Tauc gap 22% low and 29% (27 cases). Over amorphous materials of all sorts, they were 1% high and 2% for 50 bond lengths, and 1% high and 13% for 53 coordination numbers. Between like materials the Tauc gap did no better than predicting no change. There were too few cases to judge dielectric constant κ. No formation energy or thermal conductivity was compared.", "properties": {"density": {"bar": "met", "least_change_taken_as_resolved": "10%"}, "Young's modulus": {"bar": "missed, with an error in a change of 20%, against a bar of 13% and 44% for predicting no change", "least_change_taken_as_resolved": "22%"}, "refractive index": {"bar": "missed, with an error in a change of 11%, against a bar of 3.5% and 22% for predicting no change", "least_change_taken_as_resolved": "13%"}, "mean bond length": {"bar": "missed, with an error in a change of 2.7% among films, against a bar of 2% and 22% for predicting no change", "least_change_taken_as_resolved": "4%"}, "mean coordination number": {"bar": "missed, with an error in a change of 13% (15% among films), against a bar of 10% and 69% for predicting no change", "least_change_taken_as_resolved": "17%"}}, "failed": {"Tauc gap, between like materials": "an error in a change of 29%, against a bar of 9% and 24% for predicting no change"}}, "caution": "Some of these results are doubtful; see the notes after them.", "atoms_in_the_cell": {"Ge": 18, "S": 35, "Te": 47}, "density_g_per_cm3": 4.377, "youngs_modulus_gpa": 18.907, "mean_coordination": 2.4, "mean_bond_length_angstrom": 2.468, "formation_energy_ev_per_atom": -0.083, "refractive_index": 3.152, "tauc_gap_ev": 1.21, "bulk_modulus_gpa": 13.626, "shear_modulus_gpa": 7.451, "hse06_gap_between_levels_at_gamma_ev": 0.303, "failures": ["It gave no response to a field. Its gap in r²SCAN is under 0.25 eV, which is too narrow for a finite field."], "structure_from_the_learned_potential": {"cubic_cell_side_angstrom": 14.583, "positions_angstrom": {"Ge": [[4.579, 6.504, 8.006], [0.253, 7.612, 12.189], [13.738, 5.318, 4.929], [13.278, 13.48, 6.456], [11.699, 6.6, 7.742], [2.503, 6.834, 0.159], [3.653, 7.485, 11.411], [0.854, 11.129, 7.707], [8.007, 10.375, 11.595], [8.147, 10.912, 8.184], [14.011, 8.352, 3.475], [9.367, 13.222, 10.286], [13.672, 8.339, 9.11], [13.476, 2.328, 6.531], [4.707, 10.744, 12.704], [10.889, 0.984, 8.393], [4.274, 3.757, 6.937], [14.335, 11.074, 4.444]], "S": [[6.644, 9.671, 13.222], [5.292, 6.705, 10.116], [6.072, 5.106, 7.101], [9.391, 8.759, 10.945], [12.325, 2.667, 8.45], [13.694, 9.227, 11.173], [0.923, 8.906, 7.974], [9.036, 12.281, 12.298], [1.599, 11.468, 5.625], [14.458, 4.541, 13.274], [7.618, 14.294, 9.561], [1.685, 6.566, 10.823], [13.111, 12.911, 4.28], [12.985, 9.447, 5.112], [13.266, 6.132, 12.816], [8.275, 8.751, 7.635], [13.531, 6.115, 8.954], [11.158, 0.002, 10.364], [10.108, 11.521, 9.032], [1.215, 8.493, 13.976], [11.813, 6.274, 5.503], [3.875, 2.91, 4.972], [0.184, 4.115, 6.464], [11.213, 14.327, 6.541], [13.302, 11.768, 7.886], [3.276, 7.521, 2.109], [0.567, 10.101, 2.606], [4.296, 6.637, 13.38], [6.64, 10.854, 9.88], [12.747, 7.304, 2.019], [0.733, 6.792, 4.401], [3.416, 9.668, 11.184], [11.716, 8.795, 8.166], [13.309, 3.927, 3.222], [2.776, 5.219, 7.763]], "Te": [[8.408, 1.637, 7.865], [10.629, 5.103, 0.59], [12.141, 12.464, 0.6], [2.904, 1.853, 1.571], [5.209, 2.047, 12.854], [4.613, 1.808, 8.73], [8.351, 0.809, 4.151], [1.013, 4.81, 0.854], [2.425, 12.499, 9.24], [8.024, 10.976, 2.277], [10.711, 8.707, 2.027], [3.143, 3.592, 11.969], [4.313, 8.652, 6.62], [0.662, 0.491, 6.815], [11.424, 2.852, 13.822], [9.518, 3.811, 6.284], [0.216, 1.026, 13.172], [2.161, 1.947, 9.989], [5.22, 13.056, 11.608], [6.578, 14.115, 0.397], [4.346, 0.108, 6.16], [0.097, 11.674, 14.285], [9.378, 5.619, 8.34], [9.414, 11.074, 4.627], [7.685, 12.586, 6.211], [9.046, 3.485, 2.382], [5.398, 0.978, 2.558], [5.028, 4.012, 1.256], [14.558, 13.082, 11.989], [8.963, 1.694, 13.367], [13.902, 0.692, 1.149], [9.219, 14.409, 1.766], [3.635, 5.278, 3.327], [3.382, 11.311, 0.238], [6.896, 8.709, 5.633], [1.589, 14.028, 2.518], [4.57, 12.277, 7.51], [9.624, 7.142, 12.799], [3.807, 14.194, 13.744], [8.095, 5.554, 3.915], [7.532, 5.401, 12.465], [4.355, 13.174, 3.667], [8.601, 3.291, 11.1], [5.937, 9.073, 2.386], [7.143, 6.786, 1.503], [12.068, 2.152, 4.32], [11.021, 10.057, 14.266]]}}, "structure_relaxed_by_dft": {"cubic_cell_side_angstrom": 14.732, "positions_angstrom": {"Ge": [[4.736, 6.578, 8.26], [0.296, 7.811, 12.279], [13.851, 5.395, 5.126], [13.449, 13.674, 6.462], [11.94, 6.713, 7.935], [2.416, 6.994, 0.202], [3.726, 7.633, 11.615], [0.869, 11.294, 7.722], [8.053, 10.263, 11.497], [8.301, 10.842, 8.049], [13.977, 8.447, 3.554], [9.435, 13.162, 10.263], [13.893, 8.529, 9.215], [13.667, 2.384, 6.763], [4.885, 10.711, 12.991], [11.02, 0.882, 8.55], [4.21, 3.919, 7.078], [14.466, 11.189, 4.485]], "S": [[6.808, 9.543, 13.221], [5.431, 6.847, 10.384], [6.126, 5.118, 7.266], [9.386, 8.545, 10.919], [12.525, 2.524, 8.721], [13.94, 9.472, 11.249], [0.955, 9.071, 7.996], [9.113, 12.132, 12.236], [1.618, 11.624, 5.631], [14.703, 4.712, 13.229], [7.686, 14.275, 9.599], [1.762, 6.78, 10.923], [13.339, 13.108, 4.261], [13.066, 9.622, 5.216], [13.457, 6.274, 12.793], [8.628, 8.745, 7.303], [13.838, 6.301, 9.07], [11.258, 14.484, 10.455], [10.225, 11.546, 8.925], [1.163, 8.677, 14.118], [11.95, 6.412, 5.697], [3.603, 3.203, 5.104], [0.143, 4.244, 6.731], [11.363, 14.517, 6.582], [13.445, 11.924, 7.854], [3.057, 7.673, 2.186], [0.414, 10.155, 2.628], [4.262, 6.777, 13.621], [6.762, 10.668, 9.708], [12.635, 7.374, 2.173], [0.623, 6.883, 4.437], [3.515, 9.841, 11.425], [11.882, 8.902, 8.34], [13.433, 3.97, 3.444], [2.834, 5.408, 8.051]], "Te": [[8.541, 1.588, 8.138], [10.938, 4.87, 0.568], [12.285, 12.359, 0.48], [3.053, 1.851, 1.435], [5.559, 2.308, 12.6], [4.477, 1.81, 8.649], [8.42, 0.686, 3.887], [0.89, 4.956, 0.731], [2.393, 12.696, 9.277], [7.863, 10.898, 1.944], [10.609, 8.805, 2.041], [3.38, 3.836, 11.941], [4.59, 8.746, 6.841], [0.708, 0.53, 6.868], [11.145, 2.799, 13.563], [9.817, 3.81, 6.64], [0.572, 1.142, 13.162], [2.162, 2.147, 10.087], [5.372, 13.072, 12.003], [6.171, 13.922, 14.584], [4.364, 14.716, 6.02], [0.112, 11.962, 14.307], [9.788, 5.517, 8.776], [9.254, 11.246, 4.31], [7.661, 12.556, 6.189], [9.517, 3.352, 2.552], [5.784, 0.953, 2.737], [5.335, 4.616, 1.701], [14.662, 13.406, 12.035], [8.942, 1.144, 14.257], [13.849, 1.23, 0.813], [9.843, 14.416, 1.695], [3.462, 5.343, 3.593], [3.789, 11.032, 0.595], [6.979, 8.54, 5.549], [1.063, 0.366, 2.617], [4.596, 12.487, 7.634], [9.837, 7.095, 12.813], [3.527, 0.058, 14.008], [8.596, 5.446, 4.138], [7.623, 5.523, 13.181], [4.782, 13.277, 3.598], [7.728, 3.551, 11.239], [5.462, 9.3, 2.003], [7.24, 6.601, 1.967], [12.192, 2.224, 4.586], [11.093, 10.006, 14.366]]}}, "notes_on_the_results": {"known_limit": "A later test found that the cells of amorphous Ge₁₈Te₄₇S₃₅ have partly unmixed. On average, Te is 78% of the atoms in a cell's richer half and 23% in the other, where a random mix would give about 55% and 39%. The means over the cells may therefore depend on their size, and needn't be a uniform film's. "}, "run_times": ["melt and quench on a learned NEP in LAMMPS, and an anneal on PET-MAD-S 1.6, 6 runs (100 atoms): 788 to 1,086 s each on 4 vCPUs (AMD EPYC, Intel Xeon).", "r²SCAN+rVV10 relaxation in VASP, 6 runs (100 atoms): 1,037 to 2,011 s each on 16 vCPUs (AMD EPYC, Intel Xeon).", "r²SCAN response to a field in VASP, 2 runs (100 atoms): 2,385 to 6,433 s each on 16 vCPUs (AMD EPYC, Intel Xeon).", "r²SCAN+rVV10 force constants in VASP (100 atoms): 770 s on 16 vCPUs (Intel Xeon).", "r²SCAN+rVV10 elastic constants in VASP, 6 runs (100 atoms): 1,027 to 1,862 s each on 16 vCPUs (AMD EPYC, Intel Xeon).", "HSE06 levels in VASP, 4 runs (100 atoms): 206 to 277 s each on 16 vCPUs (AMD EPYC).", "r²SCAN optical spectrum in VASP, 4 runs (100 atoms): 693 to 864 s each on 16 vCPUs (AMD EPYC).", "r²SCAN response to a field in VASP, with no result, 2 runs: 126 to 176 s each on 16 vCPUs (AMD EPYC)."]}